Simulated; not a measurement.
{"series": "Guests put into the same voids of amorphous Ni₅₀Ta₅₀, in which only the guest changes", "guest": "Be", "host": "amorphous Ni₅₀Ta₅₀", "what": "One extra Be atom, put in turn into each cell's roomiest void and the roomiest that lies 4.5 Å or more from that, and the lowest way that was found out of the place in which it comes to rest. That can be the site of a host atom, which it has pushed away. These are single hops, often uphill or with neighbours moving too, and not a path across the film.", "method": "Plane-wave PAW DFT in our DFT code, in neutral cells at the host's own lattice, with a Gaussian smearing of 0.1 eV and no vibrational terms. r²SCAN relaxed the atoms to about 0.025 eV/Å, and ran climbing-image elastic bands to 0.06, at the one k-point (¼, ¼, ¼) and without the program's default test that a top has only one unstable direction. Its energies are single points with a search for lower electronic states, on a shifted 2×2×2 mesh, with a smooth cutoff centred on 510 eV, and are extrapolated to no smearing. PBEsol and RPBE have the same structures, scaled to the host's volume in that functional, with no relaxation or search of their own, so a very low barrier can come out negative. They start from r²SCAN's state, or for a foreign guest from V to Ni afresh, with a moment on it.", "search": "The learned potential PET-MAD-S 1.6 let the guest fall, up to six times, to any lower state that it found within 2 Å or behind a barrier under 0.3 eV. It then pulled it in up to 16 directions until it rested in a well 2 Å or more away, and relaxed up to six of those paths. r²SCAN ran up to four of the lowest. From r²SCAN's start, another learned potential then made bands to up to 32 points around the guest, and r²SCAN ran up to three of the lowest. Where r²SCAN met a lower start, both searches proposed again from there, for up to six rounds in all. r²SCAN's lowest band from the last start that moves the guest 1.8 Å or more is given, with any that ends in a well preferred.", "definitions": "The solution energy is the cell's with the guest, less the host's and that of an atom of the guest's element. Where the host relaxed to a lower state once the guest was taken out, that state is the reference (host_settled_by_eV). The barrier is the path's top over its start, and the top over the element is the sum of those two. Any settling of the glass along the path counts in its top and end. An element's reference is its crystal, relaxed in each functional: hexagonal close-packed Be. A rate is (kT/h) exp(−barrier/kT), with that prefactor assumed, for a guest that is already at the start. It ignores the hop back, and so is no rate of diffusion. Neighbours lie within 0.45 Å of the sum of the two covalent radii. Charges and volumes are Bader's, and are null where the program warned of unstable basins at or beside the guest, and for Be, whose charges proved erratic. Moments are Hirshfeld's, and in a host that is otherwise no magnet a small one on the cell alone may be an artefact. atoms_near lists those within 3.6 Å of the guest, by their x, y and z from it in Å. band is at the one k-point, and gives each image's distance of the guest from its start in Å, and its energy in eV. Of the other bands, an unfinished one was usually stopped as too high, so its top is no saddle, and one to no well ends under 0.05 eV below its top. band's_warnings are the program's own codes. estimated_change_at_a_relaxed_volume_eV comes from the pressures and the bulk modulus, and isn't included in any value.", "lab_check": "This missed its check. In 16 scored cases in glasses of metals alone, the main method's mean barrier was on average 48% from the measured activation energy of diffusion (Hahn et al., 1987; Dörner and Mehrer, 1991; Sharma et al., 1994; Faupel et al., 2003; Rigoni et al., 2024), and too low in all, where our mark was 20%. So these single hops' barriers and rates shouldn't be taken for those of long-range diffusion. Changes between guests in one glass were off by a mean of 0.18 eV, or 65% of their measured size, and 8 of the 8 over 0.3 eV had the right sign. Ag's mean barrier in CuZr was 32% over a doubtful measurement that we had set aside beforehand. No solution energy was checked.", "known_errors": "Sites differ, so in nitrides and carbides a case's mean solution energy has a standard error of about 0.24 eV (34% of its typical size), and its mean barrier one of 0.23 eV (18%). In other hosts those are 0.16 eV (26%) and 0.18 eV (16%). A missed path leaves a barrier too high, and a missed site leaves a solution energy too high and usually its barrier too low. A settling of the glass that no run exposed counts as binding, and leaves a solution energy too low. The later rounds of the search lowered the first round's top by over 0.1 eV in 161 of 791 voids. In 5% of hops the motion across the top is chiefly the host's, so the barrier of the guest's own step may differ. In 15 cases, a search twice as hard from another seed moved 90 solution energies by a mean of 0.24 eV (31% of their mean size): 22 down and 14 up by over 0.1 eV, and at worst by 2.0. It moved 88 barriers by a mean of 0.29 eV (22% of their mean size): 22 down and 24 up by over 0.1 eV, and at worst by 2.5. It moved those 15 cases' mean barriers by a mean of 0.16 eV (12% of their mean size). Going from the one k-point to the mesh moved 1309 barriers of voids and vacancies by a mean of 0.05 eV (5% of their mean size), and a 3×3×3 mesh then moved 16 voids' barriers by a mean of 0.02 eV (1% of their mean size). VASP's r²SCAN, on the same structures, differed from 23 barriers by a mean of 0.005 eV (0.5% of their mean size). The test of a top's order left 13 voids' barriers unchanged, 12 of them in metallic glasses. Three more, in trial cells of nitrides, gave no comparison, as the repeat found a lower start. No larger cell was tried.", "the_host": {"cells": "3 periodic cells with no surface, chosen from four or five for a low energy and no strong Bragg peak, though so small a cell can be partly ordered or demixed. Learned potentials quenched them from the melt (NEP89, under 1 GPa, at about 2 and 8 K/ps). The learned PET-MAD-S 1.6 annealed each briefly and kept whichever of 450 or more local disturbances, swaps of unlike atoms among them, lowered it, and r²SCAN relaxed it to about zero stress. Such a glass can still settle further, and a deposited film can be more porous, less pure or crystalline.", "atoms_in_a_cell": {"Ni": 50, "Ta": 50}, "in_r²SCAN_without_spin": {"density_g_cm3": 13.91, "one_cell's_rough_bulk_modulus_GPa": 230, "states_at_the_Fermi_level_per_eV_and_atom": 0.83, "mean_Bader_charges_e": {"Ni": -0.81, "Ta": 0.81}}}, "over_the_voids": {"solution_energy_eV": {"count": 6, "mean": {"r²SCAN": -0.13, "PBEsol": -0.11, "RPBE": -0.12}, "r²SCAN's_range": [-0.3, 0.19], "r²SCAN's_standard_error": 0.08, "methods'_agreement_beyond_0.05_eV": {"on_each_member's_sign": {"agree": 5, "disagree": 0, "too_close_to_tell": 1}, "on_each_pair's_order": {"agree": 11, "disagree": 0, "too_close_to_tell": 4}}}, "barrier_eV": {"count": 6, "mean": {"r²SCAN": 1.27, "PBEsol": 1.24, "RPBE": 1.16}, "r²SCAN's_range": [1.02, 1.52], "r²SCAN's_standard_error": 0.07, "methods'_agreement_beyond_0.05_eV": {"on_each_member's_sign": {"agree": 6, "disagree": 0}, "on_each_pair's_order": {"agree": 12, "disagree": 1, "too_close_to_tell": 2}}}, "top_over_the_element_eV": {"count": 6, "mean": {"r²SCAN": 1.14, "PBEsol": 1.13, "RPBE": 1.04}, "r²SCAN's_range": [0.71], "r²SCAN's_standard_error": 0.1, "methods'_agreement_beyond_0.05_eV": {"on_each_member's_sign": {"agree": 6, "disagree": 0}, "on_each_pair's_order": {"agree": 11, "disagree": 0, "too_close_to_tell": 4}}}}, "voids": [{"cell": 1, "solution_energy_eV": {"r²SCAN": -0.3, "PBEsol": -0.24, "RPBE": -0.26}, "barrier_eV": {"r²SCAN": 1.02, "PBEsol": 0.99, "RPBE": 1.0}, "top_over_the_element_eV": {"r²SCAN": 0.71, "PBEsol": 0.74, "RPBE": 0.74}, "end_over_start_eV": {"r²SCAN": 0.33, "PBEsol": 0.24, "RPBE": 0.33}, "log10_of_the_hop's_rate_per_s": {"100 °C": {"r²SCAN": -0.9, "PBEsol": -0.4, "RPBE": -0.7, "spread": 0.5}, "400 °C": {"r²SCAN": 5.5, "PBEsol": 5.8, "RPBE": 5.6, "spread": 0.3}}, "in_r²SCAN": {"start's_distance_from_the_void_Å": 0.6, "at_the_start": {"neighbours": {"Ni": {"count": 3, "shortest_Å": 2.05, "mean_Å": 2.13}, "Ta": {"count": 6, "shortest_Å": 2.44, "mean_Å": 2.61}}, "charge_e": null, "moment_μB": 0.0}, "host_atoms_displaced_over_1_Å_at_the_start": {}, "rise_in_the_cell's_pressure_on_insertion_GPa": 1.12, "estimated_change_at_a_relaxed_volume_eV": {"solution_energy": -0.02, "barrier": -0.02}, "at_the_top": {"neighbours": {"Ni": {"count": 2, "shortest_Å": 2.05, "mean_Å": 2.06}, "Ta": {"count": 5, "shortest_Å": 2.43, "mean_Å": 2.56}}, "charge_e": null, "moment_μB": 0.0}, "moving_most_across_the_top": "the guest", "at_the_end": {"neighbours": {"Ni": {"count": 4, "shortest_Å": 2.16, "mean_Å": 2.24}, "Ta": {"count": 5, "shortest_Å": 2.47, "mean_Å": 2.58}}, "charge_e": null, "moment_μB": 0.0}, "jump_Å": 2.55, "neighbours_left_behind": 4, "other_atoms_that_moved_over_1_Å": ["Ta 1.7", "Ni 1.1"], "band": [[0.0, 0.0], [0.2, 0.27], [0.6, 0.19], [0.7, 0.44], [1.2, 0.92], [1.9, 0.65], [2.2, 0.35], [2.5, 0.2]], "other_bands'_tops_eV": ["0.92", "1.86", "1.43 (unfinished)", "1.45 (unfinished)"], "moved_with_spin": false, "rise_in_the_cell's_pressure_from_start_to_top_GPa": 0.31}}, {"cell": 1, "solution_energy_eV": {"r²SCAN": -0.11, "PBEsol": -0.1, "RPBE": -0.08}, "barrier_eV": {"r²SCAN": 1.3, "RPBE": 1.18}, "top_over_the_element_eV": {"PBEsol": 1.12, "RPBE": 1.1}, "end_over_start_eV": {"PBEsol": 1.15, "RPBE": 1.09}, "log10_of_the_hop's_rate_per_s": {"100 °C": {"r²SCAN": -4.7, "PBEsol": -3.6, "RPBE": -3.0, "spread": 1.7}, "400 °C": {"r²SCAN": 3.4, "PBEsol": 4.0, "RPBE": 4.3, "spread": 0.9}}, "in_r²SCAN": {"start's_distance_from_the_void_Å": 0.3, "at_the_start": {"neighbours": {"Ni": {"count": 4, "shortest_Å": 2.12, "mean_Å": 2.32}, "Ta": {"count": 6, "shortest_Å": 2.4, "mean_Å": 2.6}}, "charge_e": null, "moment_μB": 0.0, "atoms_near": "Ni -2.05 -0.12 0.55; Ni -0.73 -0.55 -2.01; Ni 1.58 -0.06 1.76; Ta 1.70 -1.42 -0.92; Ta 0.69 2.19 0.80; Ta -0.16 -1.78 1.73; Ta -1.46 1.67 -1.23; Ni -0.69 -2.39 -0.63; Ta 1.58 1.12 -1.94; Ta -1.09 0.76 2.68; Ni 3.19 0.61 0.14; Ni -2.35 2.36 1.14"}, "host_atoms_displaced_over_1_Å_at_the_start": {}, "rise_in_the_cell's_pressure_on_insertion_GPa": 1.06, "estimated_change_at_a_relaxed_volume_eV": {"solution_energy": -0.02, "barrier": -0.01}, "at_the_top": {"neighbours": {"Ni": {"count": 3, "shortest_Å": 2.38, "mean_Å": 2.43}, "Ta": {"count": 5, "shortest_Å": 2.36, "mean_Å": 2.53}}, "charge_e": null, "moment_μB": 0.0}, "moving_most_across_the_top": "the guest", "at_the_end": {"neighbours": {"Ni": {"count": 2, "shortest_Å": 2.16, "mean_Å": 2.21}, "Ta": {"count": 7, "shortest_Å": 2.4, "mean_Å": 2.62}}, "charge_e": null, "moment_μB": 0.0}, "jump_Å": 2.3, "neighbours_left_behind": 5, "other_atoms_that_moved_over_1_Å": [], "band": [[0.0, 0.0], [0.2, 0.21], [0.7, 1.0], [1.4, 1.25], [1.7, 1.24], [2.0, 1.19], [2.3, 1.1]], "other_bands'_tops_eV": ["1.26", "1.35", "1.38 (unfinished)", "1.64 (unfinished)", "1.89 (unfinished)"], "moved_with_spin": false, "rise_in_the_cell's_pressure_from_start_to_top_GPa": 0.3}}, {"cell": 2, "solution_energy_eV": {"r²SCAN": -0.27, "PBEsol": -0.2, "RPBE": -0.27}, "barrier_eV": {"r²SCAN": 1.52, "PBEsol": 1.44, "RPBE": 1.33}, "top_over_the_element_eV": {"r²SCAN": 1.25, "PBEsol": 1.24, "RPBE": 1.06}, "end_over_start_eV": {"r²SCAN": 1.02, "PBEsol": 0.99}, "log10_of_the_hop's_rate_per_s": {"100 °C": {"r²SCAN": -7.6, "PBEsol": -6.6, "RPBE": -5.1, "spread": 2.5}, "400 °C": {"r²SCAN": 1.8, "PBEsol": 2.3, "RPBE": 3.2, "spread": 1.4}}, "in_r²SCAN": {"start's_distance_from_the_void_Å": 2.3, "at_the_start": {"neighbours": {"Ni": {"count": 4, "shortest_Å": 2.05, "mean_Å": 2.15}, "Ta": {"count": 4, "shortest_Å": 2.44, "mean_Å": 2.56}}, "charge_e": null, "moment_μB": 0.0, "atoms_near": "Ni 1.62 0.54 -1.13; Ni -1.50 1.39 0.20; Ni -0.71 0.67 -1.98; Ni 0.76 2.00 0.79; Ta -1.64 -1.09 1.45; Ta 1.95 -1.55 0.26; Ta 0.05 -1.85 -1.85; Ta 0.88 0.05 2.54; Ta -2.70 -1.07 -1.15; Ni 3.04 0.53 0.97; Ni -1.44 1.05 2.87"}, "host_atoms_displaced_over_1_Å_at_the_start": {}, "rise_in_the_cell's_pressure_on_insertion_GPa": 1.32, "estimated_change_at_a_relaxed_volume_eV": {"solution_energy": -0.03, "barrier": -0.03}, "at_the_top": {"neighbours": {"Ni": {"count": 6, "shortest_Å": 1.98, "mean_Å": 2.25}, "Ta": {"count": 2, "shortest_Å": 2.32, "mean_Å": 2.42}}, "charge_e": null, "moment_μB": 0.0}, "moving_most_across_the_top": "the guest", "at_the_end": {"neighbours": {"Ni": {"count": 4, "shortest_Å": 2.07, "mean_Å": 2.23}, "Ta": {"count": 5, "shortest_Å": 2.45, "mean_Å": 2.62}}, "charge_e": null, "moment_μB": 0.0}, "jump_Å": 2.81, "neighbours_left_behind": 5, "other_atoms_that_moved_over_1_Å": ["Ni 1.5"], "band": [[0.0, 0.0], [0.5, 0.27], [1.1, 0.85], [1.8, 1.32], [2.3, 1.65], [2.5], [3.1, 1.56], [3.3, 1.34], [3.2, 1.16], [2.8, 0.98]], "other_bands'_tops_eV": ["1.69", "1.70", "1.73", "1.78", "1.91 (unfinished)"], "moved_with_spin": false, "rise_in_the_cell's_pressure_from_start_to_top_GPa": 0.43}}, {"cell": 2, "took_the_site_of_a_host_atom": "Ni", "solution_energy_eV": {"r²SCAN": 0.01, "PBEsol": 0.03, "RPBE": 0.12}, "barrier_eV": {"r²SCAN": 1.23, "PBEsol": 1.13, "RPBE": 0.96}, "top_over_the_element_eV": {"r²SCAN": 1.23, "RPBE": 1.07}, "end_over_start_eV": {"r²SCAN": -0.25, "PBEsol": -0.23, "RPBE": -0.3}, "log10_of_the_hop's_rate_per_s": {"100 °C": {"r²SCAN": -3.7, "PBEsol": -2.4, "RPBE": 0.0, "spread": 3.7}, "400 °C": {"r²SCAN": 4.0, "PBEsol": 4.7, "RPBE": 6.0, "spread": 2.0}}, "in_r²SCAN": {"start's_distance_from_the_void_Å": 1.8, "at_the_start": {"neighbours": {"Ni": {"count": 3, "shortest_Å": 2.19, "mean_Å": 2.31}, "Ta": {"count": 7, "shortest_Å": 2.61, "mean_Å": 2.78}}, "charge_e": null, "moment_μB": 0.0}, "host_atoms_displaced_over_1_Å_at_the_start": {"Ni": 1, "Ta": 1}, "rise_in_the_cell's_pressure_on_insertion_GPa": 1.27, "estimated_change_at_a_relaxed_volume_eV": {"solution_energy": -0.03, "barrier": -0.02}, "at_the_top": {"neighbours": {"Ni": {"count": 5, "shortest_Å": 2.11, "mean_Å": 2.3}, "Ta": {"count": 4, "shortest_Å": 2.38, "mean_Å": 2.57}}, "charge_e": null, "moment_μB": 0.0, "atoms_near": "Ni -0.48 -1.50 1.41; Ni -0.03 0.86 1.96; Ni -1.81 1.46 0.23; Ni -2.22 -0.85 -0.04; Ta -0.75 0.08 -2.26; Ta 0.62 2.32 -0.28; Ta 1.75 -1.72 0.24; Ni 2.39 0.71 0.49; Ta 2.23 0.47 -2.01; Ta -0.71 -3.10 -0.68; Ta -2.37 -0.26 2.69"}, "moving_most_across_the_top": "Ni, 2.1 Å from the guest", "at_the_end": {"neighbours": {"Ni": {"count": 5, "shortest_Å": 2.01, "mean_Å": 2.1}, "Ta": {"count": 4, "shortest_Å": 2.51, "mean_Å": 2.65}}, "charge_e": null, "moment_μB": 0.0}, "jump_Å": 3.36, "neighbours_left_behind": 8, "other_atoms_that_moved_over_1_Å": ["Ni 2.0", "Ta 1.2"], "band": [[0.0, 0.0], [0.7, 0.33], [1.0, 0.71], [1.3, 0.59], [1.7, 0.65], [1.8, 1.14], [1.7, 0.47], [1.2, 0.1], [1.8, 0.47], [2.9, 0.13], [3.4, -0.34]], "other_bands'_tops_eV": ["1.14", "1.18", "1.25", "1.33", "1.65 (unfinished)"], "moved_with_spin": false, "rise_in_the_cell's_pressure_from_start_to_top_GPa": 0.29}}, {"cell": 3, "solution_energy_eV": {"r²SCAN": -0.3, "PBEsol": -0.29, "RPBE": -0.31}, "barrier_eV": {"r²SCAN": 1.35, "PBEsol": 1.37, "RPBE": 1.27}, "top_over_the_element_eV": {"r²SCAN": 1.05, "PBEsol": 1.08, "RPBE": 0.96}, "end_over_start_eV": {"r²SCAN": 0.93, "PBEsol": 0.96, "RPBE": 0.91}, "log10_of_the_hop's_rate_per_s": {"100 °C": {"r²SCAN": -5.4, "PBEsol": -5.6, "RPBE": -4.3, "spread": 1.3}, "400 °C": {"r²SCAN": 3.0, "PBEsol": 2.9, "RPBE": 3.6, "spread": 0.7}}, "in_r²SCAN": {"start's_distance_from_the_void_Å": 0.5, "at_the_start": {"neighbours": {"Ni": {"count": 4, "shortest_Å": 2.08, "mean_Å": 2.21}, "Ta": {"count": 4, "shortest_Å": 2.42, "mean_Å": 2.48}}, "charge_e": null, "moment_μB": 0.0}, "host_atoms_displaced_over_1_Å_at_the_start": {}, "rise_in_the_cell's_pressure_on_insertion_GPa": 1.06, "estimated_change_at_a_relaxed_volume_eV": {"solution_energy": -0.02, "barrier": -0.03}, "at_the_top": {"neighbours": {"Ni": {"count": 3, "shortest_Å": 1.94, "mean_Å": 2.16}, "Ta": {"count": 5, "shortest_Å": 2.41, "mean_Å": 2.6}}, "charge_e": null, "moment_μB": 0.0}, "moving_most_across_the_top": "the guest", "at_the_end": {"neighbours": {"Ni": {"count": 4, "shortest_Å": 2.0, "mean_Å": 2.18}, "Ta": {"count": 5, "shortest_Å": 2.4, "mean_Å": 2.57}}, "charge_e": null, "moment_μB": 0.0}, "jump_Å": 3.14, "neighbours_left_behind": 5, "other_atoms_that_moved_over_1_Å": [], "band": [[0.0, 0.0], [0.4, 0.42], [1.1, 1.32], [1.3, 1.36], [1.7, 1.32], [2.0, 1.33], [2.3, 1.37], [2.6, 1.27], [3.0, 1.09], [3.1, 1.03]], "other_bands'_tops_eV": ["1.37", "1.64", "1.84 (unfinished)", "1.89 (unfinished)"], "proposed_paths_that_gave_no_band": 2, "moved_with_spin": false, "rise_in_the_cell's_pressure_from_start_to_top_GPa": 0.49}}, {"cell": 3, "solution_energy_eV": {"r²SCAN": 0.19, "PBEsol": 0.14, "RPBE": 0.09}, "end_over_start_eV": {"PBEsol": 1.04, "RPBE": 0.95}, "log10_of_the_hop's_rate_per_s": {"100 °C": {"r²SCAN": -3.6, "PBEsol": -4.5, "RPBE": -3.5, "spread": 1.0}, "400 °C": {"r²SCAN": 4.0, "PBEsol": 3.5, "RPBE": 4.1, "spread": 0.6}}, "in_r²SCAN": {"start's_distance_from_the_void_Å": 0.4, "at_the_start": {"neighbours": {"Ni": {"count": 5, "shortest_Å": 2.1, "mean_Å": 2.27}, "Ta": {"count": 4, "shortest_Å": 2.29, "mean_Å": 2.38}}, "charge_e": null, "moment_μB": 0.0}, "host_atoms_displaced_over_1_Å_at_the_start": {}, "rise_in_the_cell's_pressure_on_insertion_GPa": 1.04, "estimated_change_at_a_relaxed_volume_eV": {"solution_energy": -0.02, "barrier": -0.03}, "at_the_top": {"neighbours": {"Ni": {"count": 3, "shortest_Å": 1.96, "mean_Å": 2.13}, "Ta": {"count": 6, "shortest_Å": 2.38, "mean_Å": 2.69}}, "charge_e": null, "moment_μB": 0.0}, "moving_most_across_the_top": "the guest", "at_the_end": {"neighbours": {"Ni": {"count": 2, "shortest_Å": 2.06, "mean_Å": 2.09}, "Ta": {"count": 5, "shortest_Å": 2.3, "mean_Å": 2.47}}, "charge_e": null, "moment_μB": 0.0}, "jump_Å": 2.35, "neighbours_left_behind": 5, "other_atoms_that_moved_over_1_Å": ["Ni 1.5", "Ni 1.1", "Ni 1.1"], "band": [[0.0, 0.0], [0.3, 0.21], [0.8, 0.66], [1.1, 0.67], [1.4, 0.95], [1.9, 1.23], [2.3, 1.06], [2.3, 1.07], [2.4, 1.04]], "other_bands'_tops_eV": ["1.31", "1.61", "1.63", "1.85", "1.47 (to no well)"], "moved_with_spin": false, "rise_in_the_cell's_pressure_from_start_to_top_GPa": 0.61}}], "run_times": ["a search for paths on the learned potential PET-MAD-S 1.6 (101 atoms): 2,266 s on 16 vCPUs (AMD EPYC).", "r²SCAN relaxations and elastic bands in our DFT code, for a guest in a void, 12 runs (101 atoms): 73 to 153 s each on one H100.", "searches for saddles and their ends with a learned potential, and not DFT, 6 runs (101 atoms): 76 to 199 s each on one shared H100.", "searches for lower electronic states, and single points in r²SCAN, PBEsol and RPBE, in our DFT code, 7 runs (100 to 101 atoms): 60 to 236 s each on one H100.", "r²SCAN relaxation of an element's crystal in our DFT code (2 atoms): 7 s on 8 vCPUs (AMD EPYC).", "PBEsol relaxation of an element's crystal in our DFT code (2 atoms): 6 s on 8 vCPUs (AMD EPYC).", "RPBE relaxation of an element's crystal in our DFT code (2 atoms): 6 s on 8 vCPUs (AMD EPYC).", "searches for lower electronic states, and single points in r²SCAN, PBEsol and RPBE, in our DFT code, 2 runs (100 atoms): 58 to 72 s each on one H200."]}